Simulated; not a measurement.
{"material": "amorphous Tm₂O₃ on monolayer MoS₂", "family": "amorphous insulators on monolayer channels", "design": {"channel": "MoS2", "host": "Tm", "guest": null, "share": 0.3, "nitrogen": 0}, "what": "one periodic stack of amorphous Tm₂O₃ and monolayer MoS₂, with two interfaces", "formula": "Mo12Tm44H8O70S24", "method": "A stack is periodic, with one perfect trigonal prismatic sheet of 12 formula units between the two faces of a film of the insulator. The film was melted and quenched alone by the learned potential PET-MAD, with every mass set to 25 u, and four hydrogens on each face, which extra anions balance (two H₂O in an oxide). Restraints kept it within 21 Å, the anions apart, and each hydrogen on an anion near its face. That potential, with D3's dispersion, laid the sheet on the film and set the stack's height. Then r²SCAN+rVV10 relaxed its atoms for up to about eight steps at Γ, and r²SCAN at one other k-point lined up the sheet and the film's middle by the potentials at their atoms. The insulator's edges are medians over 6 cells of the glass alone, which PET-MAD quenched and r²SCAN relaxed. They are from PBE0 with 1/ε∞ of exact exchange, in one snapshot of PET-MAD's zero-point and 300 K vibrations. The sheet is cut from the 2H crystal, as r²SCAN+rVV10 relaxes that. Its edges are the free sheet's in HSE06, each moved as spin–orbit coupling moves r²SCAN's. The code is our DFT code, but for the crystal, the spin–orbit shifts and the glass's ε∞, which are VASP's.", "check_against_measurements": {"summary": "This method failed its check, against 20 barriers for holes by photoemission on MoS₂ and WS₂ of one or more layers. A change of insulator was 1.31 eV off (root mean square), where 0.5 was allowed and predicting no change gives 1.28. The values were 1.0 eV off, and the worst, one each of TiO₂ and ZnO, 2.5 eV. Three changes of channel on silica were 0.95 eV off, against 0.57. Six conduction edges by internal photoemission were from 0.4 eV too low to 1.4 eV too high. These figures are from before hydrogen was tethered to the anions in the melt. The channel's gap, which the barrier for electrons subtracts, is unchecked, as are the density, the permittivity and the bonds.", "properties": {}}, "known_limit": "Where our DFT code holds a lanthanide's 4f shell in the core, it uses pslibrary's PAW files with an added f projector. That projector was set by agreement with VASP, so a repeat in VASP isn't wholly independent.", "caveats": ["The barriers rest on the dipoles of the film's faces, which the potential and the assumed amount of hydrogen set, and the standard errors leave that out. The potential feels no long-range field, and nothing keeps a film unpolarised. So a stack's barriers are for the film's middle, between faces whose own can differ by 2 eV. An insulator that is grown on a sheet may meet it quite differently, and its screening of the sheet's gap isn't included.", "A stack has a gap if r²SCAN gives it over 0.3 eV at its one k-point. The others are averaged in, and the mean is unsound if they are the majority.", "The learned potential treated Tm as Lu. DFT has Tm with its 4f shell in the core, so the edges leave out any 4f levels.", "By our own rule, a cell is partly crystallised if its cations' strongest Bragg peak is over half a perfect crystal's. Glassy ones have 0.15 to 0.4 of it, and some lie between.", "The hybrid's gaps of these glasses can miss those of real films by about 2 eV either way. Silica's is 9.9 eV against a measured 8.9 (Afanas'ev and Stesmans, 2000).", "The quick quench leaves defects in some films, such as molecules of water, or silicon with under four anions."], "this_stack": {"electron_barrier_ev": 3.895, "hole_barrier_ev": -0.327, "r2scan_gap_at_one_k_point_ev": 0.658}, "mean_of_all_stacks": {"electron_barrier_ev": 3.193, "hole_barrier_ev": 0.374, "percent_with_a_gap": 100.0}, "partly_crystallised": false, "strongest_bragg_peak_of_the_cations": 0.299, "closest_pair_across_without_hydrogen": {"atoms": "S–O", "angstrom": 2.76}, "hydrogens_on_no_anion": 0, "oxygens_with_two_or_more_hydrogens": 0, "quench_ps": 15.6, "structure_from_learned_potential": {"lattice_angstrom": [[11.0, 0.0, 0.0], [-5.5, 9.526, 0.0], [0.0, 0.0, 23.407]], "sites_fractional": [["Mo", 0.1467, 0.6528, 0.0665], ["S", 0.812, 0.3226, 0.0022], ["S", 0.8133, 0.3201, 0.1347], ["Mo", 0.3144, 0.9864, 0.0668], ["S", 0.9796, 0.6539, 0.002], ["S", 0.9842, 0.6544, 0.1345], ["Mo", 0.1487, 0.1536, 0.0674], ["S", 0.8142, 0.8199, 0.0024], ["S", 0.813, 0.8202, 0.1339], ["Mo", 0.3141, 0.4867, 0.0669], ["S", 0.9805, 0.1528, 0.002], ["S", 0.9817, 0.1555, 0.1337], ["Mo", 0.4798, 0.8187, 0.0664], ["S", 0.1455, 0.4862, 0.0002], ["S", 0.1463, 0.4873, 0.1332], ["Mo", 0.4823, 0.3204, 0.0665], ["S", 0.1467, 0.9861, 0.0011], ["S", 0.1498, 0.9888, 0.1346], ["Mo", 0.646, 0.6525, 0.0681], ["S", 0.3144, 0.3196, 0.0003], ["S", 0.3163, 0.32, 0.1322], ["Mo", 0.8127, 0.9872, 0.0679], ["S", 0.4821, 0.6532, 0.0005], ["S", 0.4791, 0.6526, 0.1337], ["Mo", 0.647, 0.1541, 0.0675], ["S", 0.3138, 0.8195, 0.9998], ["S", 0.3125, 0.8176, 0.1317], ["Mo", 0.8139, 0.4877, 0.0689], ["S", 0.4815, 0.1532, 0.0003], ["S", 0.4814, 0.1546, 0.1331], ["Mo", 0.9821, 0.8207, 0.0687], ["S", 0.6497, 0.4892, 0.0014], ["S", 0.6462, 0.487, 0.1346], ["Mo", 0.9789, 0.3208, 0.0676], ["S", 0.6479, 0.988, 0.0007], ["S", 0.6434, 0.9856, 0.1333], ["O", 0.483, 0.6198, 0.7345], ["Tm", 0.0086, 0.4739, 0.855], ["Tm", 0.3758, 0.961, 0.5345], ["Tm", 0.8764, 0.0031, 0.7237], ["O", 0.6067, 0.2469, 0.3699], ["O", 0.6515, 0.4188, 0.4971], ["O", 0.9816, 0.4819, 0.6583], ["Tm", 0.7162, 0.0893, 0.8459], ["O", 0.0778, 0.6658, 0.4354], ["O", 0.5788, 0.8717, 0.8313], ["O", 0.6066, 0.1149, 0.5164], ["Tm", 0.6191, 0.7374, 0.3784], ["Tm", 0.5063, 0.8719, 0.2663], ["O", 0.6912, 0.193, 0.6361], ["O", 0.7298, 0.0074, 0.2656], ["Tm", 0.7667, 0.0668, 0.5951], ["Tm", 0.6123, 0.0809, 0.4266], ["O", 0.2767, 0.0915, 0.5266], ["O", 0.2434, 0.0594, 0.6498], ["O", 0.3847, 0.6531, 0.3796], ["Tm", 0.1392, 0.626, 0.5166], ["O", 0.8014, 0.1313, 0.7666], ["O", 0.2685, 0.6131, 0.5941], ["O", 0.3502, 0.3225, 0.8381], ["O", 0.1499, 0.8084, 0.5674], ["Tm", 0.0939, 0.3929, 0.612], ["O", 0.0288, 0.1228, 0.425], ["Tm", 0.309, 0.4424, 0.7736], ["O", 0.7016, 0.685, 0.4489], ["O", 0.2021, 0.8736, 0.8185], ["Tm", 0.8239, 0.2916, 0.7074], ["Tm", 0.0788, 0.4116, 0.2661], ["Tm", 0.4532, 0.7613, 0.6626], ["O", 0.6707, 0.8576, 0.5481], ["O", 0.3772, 0.3203, 0.7218], ["O", 0.9417, 0.749, 0.2612], ["O", 0.5279, 0.6142, 0.6168], ["Tm", 0.5788, 0.4121, 0.4128], ["O", 0.4515, 0.9387, 0.6171], ["O", 0.2971, 0.6709, 0.2621], ["O", 0.6333, 0.5173, 0.801], ["Tm", 0.0862, 0.9739, 0.5766], ["O", 0.3584, 0.286, 0.4421], ["Tm", 0.9806, 0.2426, 0.4831], ["Tm", 0.5044, 0.2769, 0.7917], ["O", 0.8881, 0.2556, 0.2987], ["O", 0.9604, 0.9178, 0.6542], ["O", 0.0443, 0.7243, 0.7137], ["Tm", 0.9706, 0.6637, 0.624], ["O", 0.9199, 0.5321, 0.5476], ["Tm", 0.836, 0.6058, 0.7609], ["O", 0.5926, 0.7351, 0.2789], ["O", 0.0005, 0.8593, 0.4466], ["O", 0.3578, 0.7775, 0.4909], ["O", 0.6449, 0.3335, 0.72], ["O", 0.5264, 0.3152, 0.606], ["O", 0.7136, 0.953, 0.418], ["O", 0.843, 0.2414, 0.4169], ["Tm", 0.3966, 0.3248, 0.5362], ["Tm", 0.1321, 0.5864, 0.7296], ["Tm", 0.8941, 0.0914, 0.3552], ["O", 0.6857, 0.9023, 0.6671], ["O", 0.9973, 0.0706, 0.2744], ["Tm", 0.8259, 0.8711, 0.2585], ["O", 0.8802, 0.7668, 0.5534], ["Tm", 0.7493, 0.7737, 0.6186], ["Tm", 0.1578, 0.9457, 0.732], ["O", 0.8392, 0.8526, 0.3464], ["Tm", 0.474, 0.1279, 0.6606], ["O", 0.0899, 0.09, 0.7499], ["O", 0.925, 0.459, 0.7749], ["Tm", 0.4086, 0.917, 0.7999], ["O", 0.1942, 0.5342, 0.8139], ["O", 0.497, 0.5035, 0.3579], ["Tm", 0.2994, 0.4446, 0.4195], ["O", 0.4125, 0.2291, 0.2648], ["Tm", 0.153, 0.7453, 0.2564], ["O", 0.1842, 0.3712, 0.3362], ["Tm", 0.3906, 0.548, 0.2914], ["Tm", 0.1821, 0.2137, 0.6753], ["Tm", 0.8543, 0.6263, 0.4821], ["O", 0.4341, 0.5144, 0.4931], ["Tm", 0.7213, 0.3224, 0.5588], ["Tm", 0.5516, 0.4659, 0.672], ["Tm", 0.2087, 0.2125, 0.2826], ["O", 0.2536, 0.3942, 0.2325], ["O", 0.3903, 0.0628, 0.7449], ["O", 0.3354, 0.7751, 0.7289], ["Tm", 0.4588, 0.6786, 0.539], ["O", 0.149, 0.4456, 0.4806], ["O", 0.4935, 0.9391, 0.3473], ["O", 0.0058, 0.5473, 0.2954], ["O", 0.2242, 0.2992, 0.59], ["O", 0.8085, 0.5457, 0.3887], ["O", 0.2302, 0.1004, 0.3496], ["O", 0.9511, 0.0618, 0.5405], ["O", 0.1821, 0.4189, 0.7014], ["O", 0.3706, 0.0016, 0.4304], ["O", 0.9077, 0.2606, 0.8858], ["O", 0.8982, 0.2787, 0.5576], ["O", 0.9474, 0.1843, 0.6605], ["O", 0.1895, 0.8375, 0.3352], ["Tm", 0.8374, 0.3792, 0.3543], ["Tm", 0.3999, 0.0757, 0.3314], ["Tm", 0.1978, 0.0677, 0.4373], ["O", 0.8219, 0.8029, 0.7692], ["O", 0.9512, 0.6361, 0.8561], ["Tm", 0.2948, 0.7822, 0.4009], ["Tm", 0.9744, 0.7549, 0.3657], ["O", 0.7723, 0.6092, 0.6666], ["O", 0.5589, 0.134, 0.8366], ["O", 0.3679, 0.96, 0.2455], ["Tm", 0.623, 0.7098, 0.8009], ["Tm", 0.8328, 0.8976, 0.4794], ["H", 0.4737, 0.272, 0.2327], ["H", 0.3827, 0.0212, 0.2135], ["H", 0.8837, 0.6516, 0.2508], ["H", 0.7882, 0.1117, 0.2648], ["H", 0.9376, 0.2423, 0.9219], ["H", 0.1218, 0.7994, 0.8383], ["H", 0.9313, 0.6725, 0.8899], ["H", 0.3179, 0.297, 0.8765]]}, "structure_after_r2scan": {"lattice_angstrom": [[11.0, 0.0, 0.0], [-5.5, 9.526, 0.0], [0.0, 0.0, 23.407]], "sites_fractional": [["Mo", 0.0555, 0.5966, 0.0613], ["S", 0.7229, 0.2622, 0.9928], ["S", 0.7218, 0.2612, 0.1269], ["Mo", 0.2224, 0.9298, 0.0586], ["S", 0.8887, 0.5945, 0.9941], ["S", 0.8875, 0.5958, 0.1272], ["Mo", 0.0569, 0.0963, 0.0572], ["S", 0.7223, 0.7625, 0.9932], ["S", 0.724, 0.7634, 0.1271], ["Mo", 0.2243, 0.429, 0.06], ["S", 0.886, 0.0947, 0.9924], ["S", 0.8925, 0.0959, 0.1251], ["Mo", 0.3884, 0.7606, 0.06], ["S", 0.0571, 0.4322, 0.9948], ["S", 0.057, 0.428, 0.1275], ["Mo", 0.3885, 0.2628, 0.058], ["S", 0.0555, 0.9274, 0.9915], ["S", 0.0569, 0.9319, 0.1256], ["Mo", 0.5556, 0.5955, 0.06], ["S", 0.2231, 0.2645, 0.991], ["S", 0.2224, 0.2607, 0.1254], ["Mo", 0.7219, 0.9289, 0.06], ["S", 0.39, 0.5956, 0.9928], ["S", 0.3891, 0.5938, 0.1274], ["Mo", 0.5555, 0.0957, 0.0595], ["S", 0.2215, 0.7605, 0.9932], ["S", 0.2226, 0.7649, 0.1268], ["Mo", 0.7217, 0.428, 0.0601], ["S", 0.3898, 0.0956, 0.9916], ["S", 0.3882, 0.0979, 0.1248], ["Mo", 0.8896, 0.7628, 0.0597], ["S", 0.5572, 0.4304, 0.9924], ["S", 0.5534, 0.4272, 0.1265], ["Mo", 0.8887, 0.262, 0.0599], ["S", 0.5546, 0.928, 0.9931], ["S", 0.554, 0.9277, 0.1265], ["O", 0.5249, 0.6513, 0.7395], ["Tm", 0.0458, 0.5037, 0.8603], ["Tm", 0.4026, 0.9763, 0.5361], ["Tm", 0.9069, 0.0217, 0.7259], ["O", 0.6353, 0.2688, 0.3728], ["O", 0.6941, 0.4401, 0.4969], ["O", 0.0144, 0.499, 0.6633], ["Tm", 0.7485, 0.1122, 0.8519], ["O", 0.1078, 0.6818, 0.4474], ["O", 0.6057, 0.8946, 0.8426], ["O", 0.6352, 0.1296, 0.5217], ["Tm", 0.638, 0.7604, 0.3759], ["Tm", 0.5332, 0.9008, 0.2645], ["O", 0.7158, 0.2215, 0.6452], ["O", 0.7454, 0.0291, 0.2333], ["Tm", 0.7323, 0.0637, 0.5973], ["Tm", 0.6464, 0.1069, 0.4297], ["O", 0.3097, 0.1113, 0.5289], ["O", 0.2729, 0.0777, 0.6565], ["O", 0.3968, 0.6602, 0.3788], ["Tm", 0.172, 0.6414, 0.527], ["O", 0.815, 0.1357, 0.7698], ["O", 0.3033, 0.6313, 0.6017], ["O", 0.3523, 0.3171, 0.8439], ["O", 0.183, 0.8307, 0.5738], ["Tm", 0.1181, 0.4011, 0.6164], ["O", 0.1066, 0.2055, 0.4192], ["Tm", 0.3545, 0.4742, 0.7811], ["O", 0.7284, 0.6955, 0.4409], ["O", 0.2297, 0.8911, 0.8255], ["Tm", 0.8581, 0.3102, 0.7137], ["Tm", 0.0669, 0.3611, 0.257], ["Tm", 0.479, 0.766, 0.6684], ["O", 0.6894, 0.8657, 0.5509], ["O", 0.4151, 0.3444, 0.7292], ["O", 0.9694, 0.7765, 0.2562], ["O", 0.5566, 0.6272, 0.6195], ["Tm", 0.6134, 0.4539, 0.4148], ["O", 0.4975, 0.9646, 0.6185], ["O", 0.3426, 0.706, 0.2484], ["O", 0.6465, 0.5381, 0.8155], ["Tm", 0.1192, 0.9975, 0.5813], ["O", 0.393, 0.2989, 0.4354], ["Tm", 0.0044, 0.2565, 0.4891], ["Tm", 0.532, 0.2992, 0.7997], ["O", 0.876, 0.2384, 0.3028], ["O", 0.9897, 0.9315, 0.6586], ["O", 0.0649, 0.7355, 0.721], ["Tm", 0.0003, 0.6836, 0.6302], ["O", 0.9524, 0.5508, 0.5534], ["Tm", 0.8529, 0.6091, 0.7651], ["O", 0.6201, 0.764, 0.2788], ["O", 0.0218, 0.8822, 0.4448], ["O", 0.3876, 0.7916, 0.4961], ["O", 0.6915, 0.3806, 0.7334], ["O", 0.5565, 0.3322, 0.6093], ["O", 0.7545, 0.9812, 0.4236], ["O", 0.8751, 0.2663, 0.4193], ["Tm", 0.4273, 0.3383, 0.5389], ["Tm", 0.1652, 0.6069, 0.7343], ["Tm", 0.9299, 0.1204, 0.3628], ["O", 0.7127, 0.9195, 0.6688], ["O", 0.0239, 0.1184, 0.2689], ["Tm", 0.8497, 0.9043, 0.2537], ["O", 0.9075, 0.7837, 0.5542], ["Tm", 0.7793, 0.7911, 0.6221], ["Tm", 0.1821, 0.9584, 0.7371], ["O", 0.8649, 0.8944, 0.3408], ["Tm", 0.4951, 0.1411, 0.6658], ["O", 0.1201, 0.1059, 0.7573], ["O", 0.9607, 0.4754, 0.781], ["Tm", 0.4369, 0.9369, 0.8059], ["O", 0.2332, 0.5661, 0.821], ["O", 0.519, 0.5235, 0.3522], ["Tm", 0.3076, 0.4423, 0.4205], ["O", 0.4381, 0.2374, 0.2737], ["Tm", 0.1702, 0.7361, 0.2569], ["O", 0.1988, 0.3881, 0.331], ["Tm", 0.4006, 0.567, 0.2894], ["Tm", 0.2176, 0.2389, 0.6842], ["Tm", 0.8997, 0.646, 0.4813], ["O", 0.4641, 0.5221, 0.4895], ["Tm", 0.7555, 0.3483, 0.5638], ["Tm", 0.5818, 0.483, 0.6744], ["Tm", 0.2374, 0.2258, 0.2934], ["O", 0.2777, 0.3946, 0.2296], ["O", 0.4226, 0.0869, 0.752], ["O", 0.3663, 0.8011, 0.733], ["Tm", 0.4803, 0.6794, 0.5413], ["O", 0.1811, 0.4577, 0.4942], ["O", 0.5312, 0.9591, 0.3499], ["O", 0.0224, 0.5236, 0.2773], ["O", 0.2588, 0.3132, 0.5963], ["O", 0.8542, 0.5793, 0.3829], ["O", 0.2144, 0.0612, 0.3497], ["O", 0.007, 0.0779, 0.5287], ["O", 0.2306, 0.4516, 0.7081], ["O", 0.3955, 0.0155, 0.4326], ["O", 0.9575, 0.283, 0.8844], ["O", 0.9135, 0.2764, 0.5653], ["O", 0.994, 0.2155, 0.6726], ["O", 0.202, 0.8146, 0.3371], ["Tm", 0.8616, 0.3967, 0.3535], ["Tm", 0.4204, 0.0829, 0.3404], ["Tm", 0.2176, 0.0895, 0.4422], ["O", 0.8526, 0.8204, 0.7741], ["O", 0.972, 0.6559, 0.8571], ["Tm", 0.3143, 0.7894, 0.4072], ["Tm", 0.0039, 0.8019, 0.3623], ["O", 0.8008, 0.6287, 0.67], ["O", 0.5892, 0.156, 0.8452], ["O", 0.3793, 0.9756, 0.2493], ["Tm", 0.6592, 0.7384, 0.8092], ["Tm", 0.8455, 0.8961, 0.4866], ["H", 0.5203, 0.3275, 0.2692], ["H", 0.3964, 0.0567, 0.2271], ["H", 0.9028, 0.6774, 0.251], ["H", 0.7972, 0.119, 0.2558], ["H", 0.0284, 0.2582, 0.8926], ["H", 0.1438, 0.8159, 0.842], ["H", 0.9375, 0.6966, 0.8844], ["H", 0.2658, 0.2297, 0.8368]]}, "definitions": "The barrier for holes is the channel's valence edge less the insulator's, and that for electrons is the insulator's conduction edge less the channel's. By our own rule, the glass's valence edge passes over one filled level for every 20 anions, which in oxides usually puts it 0.2 to 0.7 eV under the highest, and with nitrogen can put it further. Its conduction edge passes over up to as many empty levels that are spread over fewer than ten atoms.", "run_times": ["r²SCAN and HSE06 on the channel in our DFT code, 2 runs (3 to 12 atoms): 8 to 30 s each on 16 vCPUs (AMD EPYC, Intel Xeon).", "melt, quench and vibrations of the glass with PET-MAD, 6 runs (100 atoms): 1,040 to 2,305 s each on 4 vCPUs (AMD EPYC, Intel Xeon).", "r²SCAN relaxation of the glass in our DFT code, 6 runs (100 atoms): 101 to 878 s each on 16 vCPUs (AMD EPYC, Intel Xeon).", "levels of the glass in our DFT code, once with HSE06 and twice with dielectric-dependent PBE0, 6 runs (100 atoms): 205 to 472 s each on 16 vCPUs (AMD EPYC, Intel Xeon).", "melt and quench of the film with PET-MAD, 16 runs (122 atoms): 722 to 2,474 s each on 4 vCPUs (AMD EPYC, Intel Xeon).", "relaxation of the sheet on the film with PET-MAD and D3, 16 runs (158 atoms): 366 to 921 s each on 4 vCPUs (AMD EPYC).", "r²SCAN+rVV10 relaxation of the stack in our DFT code, 16 runs (158 atoms): 73 to 253 s each on 16 vCPUs (AMD EPYC, Intel Xeon)."]}